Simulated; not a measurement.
{"formula": "Mg2Co3", "space_group": "C2/m", "property": "Bader charges", "method": {"name": "r²SCAN, with Bader's analysis of an all-electron density by linearised augmented plane waves (LAPW), on the structure that was relaxed by PAW", "program": "The DFT code, after a first analysis in the DFT code", "known_error": "LAPW is used since a first analysis by PAW showed a very flat density between the atoms. There a small change of the density can create, remove or multiply the electrons outside the atoms, and the DFT code warns that even a small error or strain can change an atom's charge by over 1 e. We give no figure for LAPW's own error, and these values are for one functional, one volume and one k-mesh, and for its default basis. A larger basis can still change or remove a faint maximum."}, "notes": ["Sites are numbered by element in the order of the structure's list, and are given only where an element's atoms differ by 0.05 e or more.", "A Bader charge is not an oxidation state: in a salt it's usually smaller, and in an alloy it also counts how the atoms share the space.", "Our own script averages the atoms' charges, and gives any maximum of the density on a bond between two like atoms of a non-metal or metalloid to those atoms.", "Electrons between the atoms, as in an electride, count as an atom's unless the density has a maximum there.", "The remaining notes are on the crystal's structure and ground state.", "r²SCAN puts the magnetic metals Cr, Fe and Co too low in energy beside many of their compounds, so one that has been made can seem unstable, most of all where that element is among its competing phases.", "r²SCAN can give a metal moments that are too large, or that the real one lacks, and can choose the wrong order."], "structure": {"cell": {"a": 18.158, "b": 4.819, "c": 8.01, "beta": 99.62}, "sites": [["Mg", "4i", 0.0252, 0, 0.6794], ["Mg", "4i", 0.283, 0, 0.5815], ["Mg", "4i", 0.2883, 0, 0.9543], ["Mg", "4i", 0.4263, 0, 0.5232], ["Mg", "4i", 0.4475, 0, 0.1204], ["Co", "2a", 0, 0, 0], ["Co", "4i", 0.1336, 0, 0.4616], ["Co", "4i", 0.1339, 0, 0.956], ["Co", "4i", 0.2102, 0, 0.2347], ["Co", "8j", 0.096, 0.2573, 0.19], ["Co", "8j", 0.1694, 0.2535, 0.7232]], "relaxed_in": "r²SCAN", "starting_structure": "a guess, made by putting other elements into another crystal's structure, and relaxing or resizing it with learned potentials"}, "values": {"mean_charges_e": {"Mg": 1.51, "Co": -0.99}, "charges_of_unlike_sites_e": {"Mg1": 1.51, "Mg2": 1.58, "Mg3": 1.58, "Mg4": 1.33, "Mg5": 1.55, "Co1": -0.97, "Co2": -1.38, "Co3": -0.83, "Co4": -0.73, "Co5": -0.96, "Co6": -1.06}, "mean_basin_volumes_Å3": {"Mg": 6.2, "Co": 18.8}, "electrons_outside_the_atoms_per_formula_unit": 0.04}, "ground_state": {"method": "r²SCAN", "program": "dft", "energy_above_hull_meV_per_atom": 40, "magnetic_order": "ferromagnetic"}, "notes_on_the_results": {"notes": ["The density has maxima away from the nuclei, whose 0.04 electrons per formula unit belong to no atom.", "The cell's one such maximum is faint: on the way to a nearby nucleus the density falls by only 0.035%. The charges of a formula unit's atoms add up to the electrons outside the atoms, and so depend on it too.", "Without the faint maxima, the charge of one of Mg's sites would be about 0.10 e lower, by a rough estimate that shares each maximum equally among its nearest atoms.", "A run by PAW on the same build, with a cutoff of 700 eV, has 0.04 electrons per formula unit outside the atoms, and the same charges within 0.01 e.", "The LAPW run was spin-polarised, and its cell of 25 atoms ended with an absolute magnetisation of 31.29 μB, for the first analysis's 31.24."]}, "run_times": {"this_property": ["r²SCAN single point with Bader charges (25 atoms, 240 k-points, spin-polarised): 4.9 min on 16 vCPUs (Intel Xeon).", "r²SCAN all-electron LAPW single point with Bader charges (25 atoms, 240 k-points, spin-polarised): 8.5 min on 16 vCPUs (Intel Xeon).", "r²SCAN single point with Bader charges (25 atoms, 240 k-points, spin-polarised, 700 eV cutoff): 3.6 min on 16 vCPUs (Intel Xeon).", "Together these used 4.5 vCPU-hours."]}}